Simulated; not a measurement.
{"formula": "Cu2In2SiS6", "space_group": "Cc", "property": "surface energy and band edges", "of": {"face": "(1 1 0)", "terminations": ["half a plane of CuS, with Si at 0.56 Å beneath it as cut", "half a plane of CuS, with Cu at 0.26 Å beneath it as cut"]}, "method": {"name": "r²SCAN on a slab", "program": "dft"}, "notes": ["The cut leaves half of one plane on each side, and a face that ends in a whole plane can have very different values.", "The cut breaks 5.7 Cu–S (2.34 to 2.43 Å), 1.9 Si–S (2.11 Å) and 0.6 In–S (2.48 Å) bonds per nm², for the two new faces together.", "The slab's two sides differ, so its energy and stress are their means, and any pair of numbers is in the order of the terminations.", "The slab is bare and stoichiometric. A learned potential (PET-OMat) chose its cut.", "The remaining notes are on the crystal's structure and ground state.", "r²SCAN puts Cu's and Ag's filled d levels too high, so such a compound's gap is typically 0.6 to 1.1 eV too narrow, and can close."], "caution": "Some of these results are doubtful; see the notes after them.", "structure": {"cell": {"a": 11.919, "b": 6.812, "c": 12.011, "beta": 110.34}, "sites": [["Cu", "4a", 0, 0.1156, 0], ["Cu", "4a", 0.2008, 0.2714, 0.6548], ["In", "4a", 0.0167, 0.3814, 0.3053], ["In", "4a", 0.3416, 0.0711, 0.9984], ["Si", "4a", 0.267, 0.2407, 0.2401], ["S", "4a", 0.0196, 0.2276, 0.4967], ["S", "4a", 0.1906, 0.2607, 0.0536], ["S", "4a", 0.1947, 0.0119, 0.7912], ["S", "4a", 0.2143, 0.5, 0.3048], ["S", "4a", 0.3824, 0.2496, 0.6087], ["S", "4a", 0.4546, 0.242, 0.3069]], "relaxed_in": "r²SCAN", "starting_structure": "a calculated one from the Materials Project", "slab": {"atoms": 132, "thickness_A": 17.4, "surface_cell": {"a": 11.9, "b": 13.73, "gamma": 105.8}}}, "values": {"mean_surface_energy_J_per_m2": null, "ionisation_energy_eV": null, "electron_affinity_eV": null}, "ground_state": {"method": "r²SCAN", "program": "dft", "energy_above_hull_meV_per_atom": 47, "magnetic_order": "none"}, "notes_on_the_results": {"notes": ["As cut, the slab has an electric field inside, from a polar cut or from charge that passes between its sides, and it wasn't relaxed. Another termination of this face needn't have one. Such a field tilts a slab's levels, and makes its energy depend on its thickness. So its figures are unreliable, and none is given as a value."], "on_the_method": {"known_error": "None applies, since it gives no value."}}, "run_times": {"this_property": ["The learned potential PET-OMat, first guess at the structure, which DFT may not use (22 atoms): 9 s on 4 vCPUs (AMD EPYC).", "The learned potential PET-OMat, screening and relaxations of candidate slabs, 5 runs (at most 128 atoms): from 64 s (1 face) to 7.8 min (14 faces) on 16 vCPUs, summing to 17 min.", "r²SCAN single point, 37 runs: from 17 s (44 atoms, 6 k-points, cell with vacuum) to 7.4 min (132 atoms, 20 k-points, cell with vacuum) on 16 vCPUs, summing to 77 min.", "r²SCAN relaxation in a fixed cell, 8 runs (cell with vacuum): from 48 s (44 atoms, 8 k-points, 6 steps) to 8.6 min (88 atoms, 24 k-points, 10 steps) on 16 vCPUs (AMD EPYC), summing to 25 min.", "r²SCAN single point with band energies, 2 runs (bands at 17 k-points, cell with vacuum): 2.4 min (66 atoms, 15 k-points) and 6.8 min (88 atoms, 40 k-points) on 16 vCPUs (AMD EPYC).", "r²SCAN single point with band energies, 2 runs (22 atoms, bands at 1 k-point): 25 s (32 k-points) and 36 s (50 k-points) on 4 vCPUs (AMD EPYC).", "HSE06 single point (22 atoms, 32 k-points): 23 s on 32 vCPUs (AMD EPYC).", "HSE06 single point (44 atoms, 6 k-points, cell with vacuum): 2.6 min on 16 vCPUs (AMD EPYC).", "Together these used 35 vCPU-hours.", "These runs were for 9 cuts of its faces together."]}}